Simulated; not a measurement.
{"reaction": "[B(C₄H₄O₆)(OH)] + H₂O ⇌ [B(C₄H₄O₆)(OH)₂]⁻ + H⁺", "what": "Loss of a proton from B(III) with 1 × L-tartrate, at a net charge of 0", "ligand": {"name": "L-tartrate", "as_a_neutral_molecule": "C₄H₆O₆", "SMILES_without_its_movable_protons,_and_with_its_donors_numbered": "[O-:2]C(=[O:3])[C@H]([O-:1])[C@@H]([O-:6])C([O-:4])=[O:5]"}, "about": "An equilibrium in water at 25 °C and infinite dilution, of the sort that decides what wet etches, cleans and polishes dissolve and keep in solution. A complex here has one central atom, and is given in its lowest form found, with whatever number of bound waters that has. Ions and ligands are crossed to fill series, so many of these species would really precipitate, polymerise or react further, or form too slowly to be seen, and none of that is considered.", "series": ["Loss of a proton from M(III) with 1 × L-tartrate, at a net charge of 0", "Loss of a proton from B(III) with 1 × L, at a net charge of 0", "Loss of a proton from B(III) with n × L-tartrate, at a net charge of 0", "Loss of a proton from B(III) with 1 × L-tartrate, at a net charge of q"], "method": {"solvent": "There are two models of the water, both inside a continuum. The fuller one gives each solute 12 explicit outer waters, beyond any that are bound to its centre. The other has no outer waters. The continuum has no hydrogen bonds, and hydrates small or highly charged ions too weakly, so without outer waters a reaction that neutralises charge is often too favourable by many powers of ten.", "structures": "The learned potential OrbMol-v2, with a cheap continuum and corrections from DFT, searched the number of bound waters, the donors, the protons' places, the shape and the conformation. The lowest forms were then relaxed in B3LYP-D4 by PySCF, in C-PCM water with SMD's radii, with def2-SVP on H to F, def2-TZVP on heavier atoms (less the main groups' f functions), and diffuse functions on N, chalcogens and halogens. They were ranked by their free energy in ωB97M-V, the main method, less 8 kJ/mol for each bound water, which is our estimate of its gain from outer waters. The lowest was given outer waters, as were any close second and any likely form with one or two more bound waters, which may last only among outer ones. The lowest of those was then taken, by that method and the potential's vibrations, or by DFT's own where those were in doubt. It's used in every method. The model with no outer waters uses the form from which that cluster was begun, which needn't be its own lowest. Except under its clusters, a species is described below as it is with no outer waters.", "outer_waters": "The learned potential searched about 250 arrangements of the outer waters on that form, and B3LYP-D4 relaxed the whole of the likeliest cluster in which the solute keeps its protons and ligands. Its vibrations are from one-sided differences of DFT's forces, less the potential's estimate of their anharmonic error. A solute X has the chemical potential of X(H₂O)₁₂, less that of (H₂O)₁₂ at a twelfth of the liquid's concentration. One minimum so stands for the liquid's many arrangements. Bound waters may come off as it relaxes, which leaves more than 12 outer ones, and those further ones are subtracted at water's own chemical potential. The solute's conformation isn't searched again among the waters, so it may keep an inner hydrogen bond that they would really open. A free ligand, or an ion with only water's ligands, usually has the mean of two or three independent searches. Any CCSD(T) value with outer waters is ωB97M-V's, plus what CCSD(T) changes in the reaction without them, in which each proton is for this counted as H₃O⁺ less H₂O. There is none if a species has another form among the waters.", "free_energies": "All methods share the terms for nuclear motion: a rigid rotor with B3LYP-D4's unscaled harmonic vibrations, from differences of its forces, with Grimme's free-rotor entropy for modes under about 100 cm⁻¹. Small imaginary wavenumbers, which waters' nearly free turns often give, count as real. The terms include the spin's multiplicity and the symmetry number, which for a complex and its clusters is that of its donors on the nearest ideal polyhedron, halved if it's chiral and its ligand isn't. A linear complex has the whole molecule's, if that is larger. Other forms, conformers and orbital degeneracy aren't counted. Solutes are at 1 mol/L, and water is the pure liquid.", "energies": "Final energies are single points by PySCF, in the def2-TZVPD basis with density fitting, in SMD's continuum of water at 25 °C, with SMD18's radii for Br and I and at least 2 Å for each metal. Elements past Kr have def2's scalar-relativistic core potentials, and there is no other relativity, no spin–orbit coupling and no counterpoise correction. The second continuum is C-PCM, with 1.2 times the van der Waals radii (1.32 Å for H, and at least 2.4 Å for metals) and no surface tensions. The values in a vacuum are on the same structures. There most ions with two or more negative charges don't bind their last electrons, which only the basis holds in. CCSD(T) is a composite estimate of its basis limit in a vacuum, with ωB97M-V's solvation energy added: Hartree–Fock in quadruple zeta, MP2's correlation extrapolated from triple and quadruple zeta (both by PySCF), and Psi4's DLPNO-CCSD(T) less its local MP2 in triple zeta, with its normal cut-offs, but for a tight one on pairs and looser ones on triples. The bases are jun-cc-pV(n+d)Z for H, B to F and Al to Cl, cc-pwCVnZ for the d block, and aug-cc-pwCVnZ less its highest diffuse shell for the heavier p block, with core potentials from Cu on. The d block's outer cores and the heavier p block's d shells are correlated, and other cores are frozen. On 14 small reactions of ours, the local approximation was 0.014 eV (0.6% of their mean size) from canonical CCSD(T) on average, and at most 0.04 eV (3%), and bound every complex a little too weakly.", "water": "With outer waters, a water molecule's chemical potential is the step from (H₂O)₁₂ to (H₂O)₁₃, by the means of about 16 searches of each. Without them, it's that of one molecule in the continuum, at 55.34 mol/L.", "protons": "With outer waters, the proton's chemical potential is calculated, as the step from (H₂O)₁₂ to H⁺(H₂O)₁₂. Without them it isn't calculated: its hydration free energy is −1112.5 kJ/mol, which Tissandier and colleagues derived from measurements (as given by Kelly, Cramer and Truhlar, J. Phys. Chem. B 111, 408).", "properties": "Charges, spins and Wiberg's bond orders are of ωB97M-V's orbitals in SMD, in intrinsic atomic orbitals that are built on the free atoms' Hartree–Fock orbitals. The frontier levels are that calculation's too, where the lowest empty one is often a diffuse state, and the dipole is about the centre of mass.", "tests": "Of 464 species that were searched again with twice the starts, 13 came out over 14 kJ/mol lower with outer waters, which is 2.5 powers of ten in a constant, and 13 as much higher. The largest fall was 25 kJ/mol. Of 925 searches of outer waters on ions that had several, 1 ended over 25 kJ/mol above their middle one, or the lower of two. Such a stray is left out, but wouldn't be noticed in a complex with a ligand, which nearly always has only one. In 189 reactions with no outer waters, ωB97M-V/def2-QZVPPD was 2.9 kJ/mol from the main method on average (4.2% of their free energies' mean size). In 189 reactions with no outer waters, ωB97M-V by Psi4 was 0.9 kJ/mol from the main method on average (1.3% of their free energies' mean size).", "runs": "The runs below include those on rival forms, whose warnings needn't apply to the forms that are used."}, "results": [{"model": "with 12 outer waters", "equation": "[B(C₄H₄O₆)(OH)] + H₂O ⇌ [B(C₄H₄O₆)(OH)₂]⁻ + H⁺", "known_error": "Against 183 pKa values of complexes and oxoacids that were measured, or follow from measured constants, ωB97M-V's values with 12 outer waters were 1.6 powers of ten off on average (26% of their mean size), with a mean error of −0.3. The other methods' average misses were: PBE0-D3(BJ) 2.2, r²SCAN-D4 2.6, CCSD(T) 2.1 (on 81). Between like-charged cases that differ only in the ion or the ligand, the 1548 changes were off by 55% of their measured mean size, and 90% of the 1221 of a power of ten or more had the right sign. Within one oxidation state, the 563 changes were off by 80% of their measured mean size, and 85% of the 362 of a power of ten or more had the right sign. The check of ωB97M-V, whose marks were 2 powers of ten, 50% and 85%, was missed. For the 50 with this case's charges, the mean error was −1.0, with a standard deviation of 2.2. For the 9 with this ligand, the mean error was −1.7, with a standard deviation of 3.1. Too few have this ion to give an error for those.", "scatter": "Independent searches of one solute's outer waters scatter by about 6 kJ/mol, which here is a standard deviation of about 1.4 in the value.", "pKa": {"ωB97M-V": -2.0, "PBE0-D3(BJ)": -1.5, "r²SCAN-D4": -2.2, "CCSD(T)": -0.9}, "agreement": "The 4 methods agree in sign, and span 1.3, or 65% of ωB97M-V's value. They share the structures and the model of the water, whose errors aren't in that spread."}, {"model": "with no outer waters", "equation": "[B(C₄H₄O₆)(OH)] + H₂O ⇌ [B(C₄H₄O₆)(OH)₂]⁻ + H⁺", "known_error": "Against 184 pKa values of complexes and oxoacids that were measured, or follow from measured constants, ωB97M-V's values with no outer waters were 3.7 powers of ten off on average (61% of their mean size), with a mean error of −1.6. The other methods' average misses were: PBE0-D3(BJ) 3.7, r²SCAN-D4 3.6, LC-ωPBE-D3(BJ) 3.8, CCSD(T) 4.3 (on 98). Between like-charged cases that differ only in the ion or the ligand, the 1583 changes were off by 91% of their measured mean size, and 87% of the 1256 of a power of ten or more had the right sign. Within one oxidation state, the 564 changes were off by 118% of their measured mean size, and 85% of the 363 of a power of ten or more had the right sign. The check of ωB97M-V, whose marks were 2 powers of ten, 50% and 85%, was missed. For the 51 with this case's charges, the mean error was −1.4, with a standard deviation of 3.9. For the 9 with this ligand, the mean error was −3.4, with a standard deviation of 1.5. Too few have this ion to give an error for those.", "pKa": {"ωB97M-V": -1.0, "PBE0-D3(BJ)": 1.1, "r²SCAN-D4": -0.5, "LC-ωPBE-D3(BJ)": 1.1, "CCSD(T)": 1.8}, "agreement": "The 5 methods differ in sign, and span 2.8, or 280% of ωB97M-V's value. They share the structures and the model of the water, whose errors aren't in that spread.", "in_another_continuum": {"ωB97M-V in C-PCM": -2.3}}], "free_energy's_parts_kJ_per_mol": {"ωB97M-V energy in a vacuum": 1236.0, "ωB97M-V SMD solvation": -116.9, "the protons' cited hydration": -1112.5, "B3LYP-D4 nuclear motion, with spin and symmetry": -12.3, "total with no outer waters": -5.7, "ωB97M-V change to the model with outer waters": -5.7, "total with 12 outer waters": -11.4}, "species": [{"species": "[B(C₄H₄O₆)(OH)]", "spin": "singlet", "coordination_number": 3, "shape": "trigonal planar", "bonds_to_the_centre": [{"donor": "alcohol O of C₄H₄O₆", "B3LYP-D4_lengths_Å": [1.38, 1.381], "ωB97M-V_bond_orders": [0.93, 0.92]}, {"donor": "OH", "B3LYP-D4_lengths_Å": [1.348], "ωB97M-V_bond_orders": [1.07]}], "ωB97M-V_charges_e": {"B": 0.98, "C₄H₄O₆": -0.7, "OH": -0.28}, "the_ligands'_movable_protons_are_on": {"carboxyl O": 2}, "most_positive_proton": {"on": "O", "ωB97M-V_charge_e": 0.437, "B3LYP-D4_bond_length_Å": 0.977}, "ωB97M-V_levels_eV": {"highest filled": -10.617, "lowest empty": 0.651}, "ωB97M-V_dipole_D": 6.22, "ωB97M-V_SMD_solvation_energy_kJ_per_mol": -95.3, "CCSD_T1_diagnostic": 0.0147, "B3LYP-D4_zero_point_energy_kJ_per_mol": 297.8, "symmetry_number": 2, "searched": {"relaxations by the learned potential": 264, "constitutions ranked by DFT": 23, "forms that DFT began to relax": 9}, "other_forms": [{"form": "[B(C₄H₄O₆)(OH)(H₂O)]", "spin": "singlet", "shape": "tetrahedral", "donors": {"carboxyl O of C₄H₄O₆": 1, "alcohol O of C₄H₄O₆": 1, "OH": 1, "H₂O": 1}, "the_ligands'_movable_protons_are_on": {"alcohol O": 1, "carboxyl O": 1}, "free_energy_above_it_with_no_outer_waters_kJ_per_mol": {"ωB97M-V": 7.3, "PBE0-D3(BJ)": 6.7, "r²SCAN-D4": 3.7, "LC-ωPBE-D3(BJ)": 6.7}}, {"form": "[B(C₄H₅O₆)(OH)₂]", "spin": "singlet", "shape": "trigonal planar", "donors": {"alcohol O of C₄H₅O₆": 1, "OH": 2}, "the_ligands'_movable_protons_are_on": {"carboxyl O": 2, "alcohol O": 1}, "free_energy_above_it_with_no_outer_waters_kJ_per_mol": {"ωB97M-V": 8.3, "PBE0-D3(BJ)": 10.4, "r²SCAN-D4": 4.8, "LC-ωPBE-D3(BJ)": 12.7}}], "B3LYP-D4_harmonic_wavenumbers_cm⁻¹": "36 43 46 97 173 176 301 320 331 415 435 450 521 541 607 635 660 669 720 726 804 888 917 968 981 1001 1118 1120 1168 1176 1235 1276 1294 1321 1361 1413 1420 1473 1776 1782 3109 3112 3690 3690 3802", "B3LYP-D4_atoms_Å": "B 0.000 0.000 0.000; O -0.702 -0.233 3.451; C 0.044 0.696 3.226; O 0.776 1.316 4.144; C 0.271 1.300 1.845; O -0.666 0.788 0.917; C 1.673 0.893 1.252; O 1.366 0.001 0.198; C 2.438 2.103 0.725; O 2.594 2.353 -0.450; O 2.904 2.844 1.724; H 0.162 2.391 1.928; H 2.304 0.391 2.000; O -0.572 -0.707 -0.995; H 0.647 0.900 5.019; H 3.367 3.630 1.377; H -1.540 -0.649 -1.021", "forms_compared_with_outer_waters": {"about": "Each is from its own search, and as DFT left it. Their free energies are by ωB97M-V and the learned potential's vibrations, and are unsure by about 10 kJ/mol. ", "forms": [{"form": "[B(C₄H₄O₆)(OH)]", "spin": "singlet", "shape": "trigonal planar", "donors": {"alcohol O of C₄H₄O₆": 2, "OH": 1}, "the_ligands'_movable_protons_are_on": {"carboxyl O": 2}, "free_energy_kJ_per_mol": 0}, {"form": "[B(C₄H₄O₆)(OH)(H₂O)]", "spin": "singlet", "shape": "tetrahedral", "donors": {"carboxyl O of C₄H₄O₆": 1, "alcohol O of C₄H₄O₆": 1, "OH": 1, "H₂O": 1}, "the_ligands'_movable_protons_are_on": {"alcohol O": 1, "carboxyl O": 1}, "free_energy_kJ_per_mol": 1}]}, "its_clusters_with_outer_waters": [{"hydrogen_bonds_given_to_the_outer_waters": 3, "hydrogen_bonds_taken_from_them": 6, "ωB97M-V_charge_on_them_e": 0.17, "B3LYP-D4_bonds_to_the_centre_Å": {"alcohol O of C₄H₄O₆": [1.383, 1.389], "OH": [1.342]}, "ωB97M-V_chemical_potential_less_that_with_no_outer_waters_kJ_per_mol": -5.9}], "the_first_cluster's_B3LYP-D4_atoms_Å": "B 0.000 0.000 0.000; O -1.944 -0.513 2.836; C -1.120 0.377 3.057; O -0.736 0.771 4.229; C -0.440 1.139 1.923; O -0.957 0.744 0.667; C 1.094 0.818 1.829; O 1.205 -0.019 0.690; C 1.932 2.084 1.662; O 2.492 2.364 0.612; O 1.955 2.796 2.758; H -0.624 2.211 2.087; H 1.456 0.288 2.721; O -0.183 -0.631 -1.170; H -1.186 0.264 5.044; H 2.474 3.682 2.679; H -1.162 -0.716 -1.444; O -1.735 -0.380 6.219; H -2.368 0.237 6.666; H -2.283 -1.115 5.850; O 1.190 -2.987 -1.639; H 0.744 -2.110 -1.580; H 1.877 -2.892 -2.316; O -3.841 -0.492 0.713; H -4.447 -1.193 0.995; H -3.130 -0.487 1.387; O -0.748 -4.914 -1.897; H -0.016 -4.251 -1.853; H -0.511 -5.503 -2.629; O -3.123 -2.198 4.714; H -2.724 -3.077 4.632; H -2.736 -1.672 3.979; O 3.253 5.017 2.679; H 3.628 5.046 1.761; H 2.650 5.775 2.737; O 1.634 -2.870 1.116; H 1.679 -1.897 1.156; H 1.621 -3.044 0.148; O 4.143 4.559 0.161; H 3.773 5.100 -0.554; H 3.559 3.769 0.216; O -2.683 -0.910 -1.761; H -3.131 -0.784 -0.890; H -2.827 -1.862 -1.993; O -1.192 -2.959 1.379; H -0.211 -2.952 1.327; H -1.420 -2.109 1.793; O -3.051 -3.542 -2.438; H -2.234 -4.065 -2.231; H -3.750 -3.943 -1.901; O -3.407 1.400 7.461; H -3.917 1.003 8.185; H -4.078 1.760 6.860"}, {"species": "[B(C₄H₄O₆)(OH)₂]⁻", "spin": "singlet", "coordination_number": 4, "shape": "tetrahedral", "bonds_to_the_centre": [{"donor": "alcohol O of C₄H₄O₆", "B3LYP-D4_lengths_Å": [1.502], "ωB97M-V_bond_orders": [0.69]}, {"donor": "carboxyl O of C₄H₄O₆", "B3LYP-D4_lengths_Å": [1.545], "ωB97M-V_bond_orders": [0.62]}, {"donor": "OH", "B3LYP-D4_lengths_Å": [1.422, 1.453], "ωB97M-V_bond_orders": [0.89, 0.8]}], "ωB97M-V_charges_e": {"B": 0.9, "C₄H₄O₆": -1.13, "OH, on average": -0.38}, "the_ligands'_movable_protons_are_on": {"alcohol O": 1, "carboxyl O": 1}, "most_positive_proton": {"on": "O", "ωB97M-V_charge_e": 0.403, "B3LYP-D4_bond_length_Å": 0.968}, "ωB97M-V_levels_eV": {"highest filled": -9.858, "lowest empty": 0.779}, "ωB97M-V_dipole_D": 5.23, "ωB97M-V_SMD_solvation_energy_kJ_per_mol": -243.1, "CCSD_T1_diagnostic": 0.0147, "B3LYP-D4_zero_point_energy_kJ_per_mol": 332.9, "symmetry_number": 1, "searched": {"relaxations by the learned potential": 264, "constitutions ranked by DFT": 32, "forms that DFT began to relax": 9}, "other_forms": [{"form": "[B(C₄H₃O₆)(OH)]⁻", "spin": "singlet", "shape": "trigonal planar", "donors": {"alcohol O of C₄H₃O₆": 2, "OH": 1}, "the_ligands'_movable_protons_are_on": {"carboxyl O": 1}, "free_energy_above_it_with_no_outer_waters_kJ_per_mol": {"ωB97M-V": 0.0, "PBE0-D3(BJ)": -4.0, "r²SCAN-D4": -2.3, "LC-ωPBE-D3(BJ)": -1.1}}, {"form": "[B(C₄H₃O₆)(OH)(H₂O)]⁻", "spin": "singlet", "shape": "tetrahedral", "donors": {"carboxyl O of C₄H₃O₆": 1, "alcohol O of C₄H₃O₆": 1, "H₂O": 1, "OH": 1}, "the_ligands'_movable_protons_are_on": {"alcohol O": 1}, "free_energy_above_it_with_no_outer_waters_kJ_per_mol": {"ωB97M-V": 9.7, "PBE0-D3(BJ)": 5.8, "r²SCAN-D4": 5.4, "LC-ωPBE-D3(BJ)": 7.9}}], "B3LYP-D4_harmonic_wavenumbers_cm⁻¹": "62 92 106 138 166 220 236 293 302 328 358 366 393 429 504 542 593 601 646 696 731 774 782 809 866 882 890 909 937 991 1012 1073 1114 1131 1159 1246 1288 1300 1323 1344 1350 1439 1466 1747 1767 3064 3086 3124 3347 3816 3820", "B3LYP-D4_atoms_Å": "B 0.000 0.000 0.000; O -1.094 0.044 -1.090; C -2.207 -0.494 -0.663; O -3.214 -0.654 -1.336; C -2.049 -0.899 0.805; O -0.840 -0.284 1.212; C -1.984 -2.433 0.952; O -1.069 -3.034 0.051; C -1.597 -2.851 2.385; O -0.617 -2.161 2.954; O -2.107 -3.803 2.948; H -2.899 -0.521 1.395; H -2.978 -2.854 0.749; O 0.855 -1.119 -0.357; O 0.728 1.216 0.116; H 1.655 -1.137 0.187; H 0.179 1.928 0.473; H -0.249 -2.484 -0.027; H -0.419 -1.353 2.387", "forms_compared_with_outer_waters": {"about": "Each is from its own search, and as DFT left it. Their free energies are by ωB97M-V and the learned potential's vibrations, and are unsure by about 10 kJ/mol. ", "forms": [{"form": "[B(C₄H₄O₆)(OH)₂]⁻", "spin": "singlet", "shape": "tetrahedral", "donors": {"carboxyl O of C₄H₄O₆": 1, "alcohol O of C₄H₄O₆": 1, "OH": 2}, "the_ligands'_movable_protons_are_on": {"alcohol O": 1, "carboxyl O": 1}, "free_energy_kJ_per_mol": 0}, {"form": "[B(C₄H₃O₆)(OH)(H₂O)]⁻", "spin": "singlet", "shape": "tetrahedral", "donors": {"carboxyl O of C₄H₃O₆": 1, "alcohol O of C₄H₃O₆": 1, "H₂O": 1, "OH": 1}, "the_ligands'_movable_protons_are_on": {"alcohol O": 1}, "free_energy_kJ_per_mol": 3}]}, "its_clusters_with_outer_waters": [{"hydrogen_bonds_given_to_the_outer_waters": 3, "hydrogen_bonds_taken_from_them": 7, "ωB97M-V_charge_on_them_e": -0.2, "B3LYP-D4_bonds_to_the_centre_Å": {"alcohol O of C₄H₄O₆": [1.484], "carboxyl O of C₄H₄O₆": [1.547], "OH": [1.431, 1.453]}, "ωB97M-V_chemical_potential_less_that_with_no_outer_waters_kJ_per_mol": -9.6}], "the_first_cluster's_B3LYP-D4_atoms_Å": "B 0.000 0.000 0.000; O -1.239 -0.118 -0.919; C -2.055 -1.023 -0.462; O -3.073 -1.400 -1.035; C -1.546 -1.549 0.883; O -0.496 -0.678 1.224; C -1.047 -3.005 0.750; O -0.136 -3.165 -0.306; C -0.488 -3.431 2.113; O 0.781 -3.734 2.229; O -1.229 -3.478 3.089; H -2.355 -1.516 1.627; H -1.917 -3.655 0.562; O 1.037 -0.758 -0.678; O 0.375 1.362 0.228; H 1.906 -0.746 -0.218; H -0.199 1.796 0.901; H 0.420 -2.350 -0.430; H 1.355 -3.698 1.402; O -0.743 0.928 -4.141; H -0.581 1.582 -3.422; H -1.605 0.503 -3.927; O -0.103 2.751 -2.115; H 0.711 3.219 -2.355; H 0.114 2.277 -1.275; O 0.403 0.365 3.589; H 0.006 -0.150 2.850; H 1.274 0.620 3.210; O 1.749 -3.283 -4.104; H 1.030 -3.562 -4.691; H 1.550 -2.333 -3.884; O 1.358 -0.710 -3.391; H 0.593 -0.182 -3.725; H 1.247 -0.705 -2.409; O 2.602 1.114 1.967; H 1.897 1.317 1.315; H 2.997 0.291 1.612; O 1.600 -4.747 -1.774; H 1.678 -4.228 -2.613; H 0.791 -4.397 -1.349; O 2.750 -3.794 0.472; H 3.378 -4.436 0.837; H 2.478 -4.150 -0.417; O -1.020 2.443 2.374; H -0.700 3.320 2.634; H -0.540 1.810 2.960; O -0.187 -4.093 5.613; H -0.508 -3.884 4.707; H 0.776 -4.137 5.523; O 3.492 -1.163 0.557; H 3.316 -2.136 0.533; H 4.251 -1.020 -0.028; O -3.167 -0.378 -3.642; H -3.184 -0.718 -2.717; H -3.930 0.216 -3.704"}], "run_times": ["a search by a learned potential (OrbMol-v2, with a cheap continuum), with single points and forces by B3LYP-D4 in C-PCM water in PySCF, 2 runs (22 to 23 atoms): 514 to 718 s each on 16 vCPUs (AMD EPYC, Intel Xeon).", "relaxation of the likeliest forms by B3LYP-D4 in C-PCM water, in PySCF, 2 runs (19 to 23 atoms): 484 to 736 s each on 8 vCPUs (AMD EPYC, Intel Xeon).", "a search by a learned potential (OrbMol-v2, with a cheap continuum), with single points by B3LYP-D4 in C-PCM water in PySCF (3 atoms): 18 s on 8 vCPUs (AMD EPYC).", "relaxation of the likeliest forms by B3LYP-D4 in C-PCM water, in PySCF (3 atoms): 17 s on 4 vCPUs (AMD EPYC).", "vibrations by B3LYP-D4 in C-PCM water, in PySCF (3 atoms): 5 s on 4 vCPUs (AMD EPYC).", "def2-TZVPD single points in PySCF, in four functionals in SMD water, and in ωB97M-V also in C-PCM and a vacuum, 9 runs (3 to 20 atoms): 11 to 755 s each on 4 vCPUs (AMD EPYC, Intel Xeon).", "vibrations by B3LYP-D4 in C-PCM water, in PySCF, 6 runs (16 to 20 atoms): 256 to 478 s each on 16 vCPUs (AMD EPYC, Intel Xeon).", "a search of outer waters by a learned potential (OrbMol-v2, with a cheap continuum), 4 runs (53 to 56 atoms): 960 to 1,112 s each on 32 vCPUs (AMD EPYC, Intel Xeon).", "relaxation with outer waters by B3LYP-D4 in C-PCM water, in PySCF, 4 runs (53 to 56 atoms): 802 to 1,596 s each on 16 vCPUs (AMD EPYC, Intel Xeon).", "def2-TZVPD single points in PySCF, in three functionals in SMD water, 4 runs (53 to 56 atoms): 812 to 1,056 s each on 32 vCPUs (AMD EPYC, Intel Xeon).", "vibrations with outer waters by B3LYP-D4 in C-PCM water, in PySCF, 4 runs (53 to 55 atoms): 1,809 to 2,592 s each on 32 vCPUs (AMD EPYC)."]}